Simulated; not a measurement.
{"subject": "A step of wet etching: the Y–O bond of YCl₂(H₂O)–OY(OH)₂(H₂O), attacked in water by OH⁻, with 3 further water molecules", "context": "The cluster is a free molecule that stands for one site of Y₂O₃, with no lattice to hold it. A metal starts with at most four neighbours here, fewer than it has in many solids, and so may react far more easily than its film. Its levels include its uptake of water, which is taken to be fast, so they aren't like for like with a nonmetal's. It can take up only the case's own few waters, which it shares with any second metal, so it may still have too few. The etchant is met in TMAH, KOH and ammonia baths. Clusters and etchants are crossed systematically, so this needn't be a workable etch, and one step's rate isn't a film's etch rate.", "cluster_smiles": "[OH][Y]([OH])(<-[OH2])[O:2][Y:1](<-[OH2])([Cl])[Cl]", "etchant_smiles": "[OH-:3]", "numbered_atoms": "1 is the centre, 2 leaves it, and 3 or an atom like it attacks. Protons on N, O, S and halogens are free to move, so the names are of the starting forms.", "total_charge": -1, "method": {"search": "A learned potential (OrbMol-v2), with a correction for the solvent that we fitted to DFT, searched at random for the complexes, intermediates and saddles, with protons passing directly or by way of the other molecules. It kept only paths on which the named etchant breaks the named bond, though a water may bind the centre too, and which leave the cluster's other bonds whole. So an attack by another of the molecules, on another bond or on a capping group may be faster. It also left out structures with a further bridge to a metal, which can be much lower. Most of that search ran on a quicker network that we taught to copy the potential, which then refined the lowest. A second search tried more of the waters on each metal, and other ways of sharing them and their protons, at the minima and saddles of the likelier paths, and a third did so again at those that then seemed to decide the barrier. DFT converged those that seemed clearly lower, and ωB97M-V chose among them. B3LYP-D4 binds each of a metal's ligands about 10 kJ/mol more weakly than ωB97M-V. That, and its liking for H₃O⁺, were then allowed for in choosing those forms, the paths and the side wells. All structures are closed shells, so no path by way of radicals, or of the solid's own electrons and holes, was searched.", "structures_and_vibrations": "B3LYP-D4 in PySCF, in a C-PCM continuum of water with SMD's radii (but at least 2 Å for metals), then converged the lowest candidates, followed each saddle downhill to both its ends by relaxations in short steps, and gave the vibrations, by differences of its forces. Its basis is def2-SVP on H to F, and def2-TZVP on heavier atoms without the main groups' f functions, with diffuse functions on N, chalcogens and halogens. Every structure, vibration and energy here is from DFT or beyond. ", "energies": "Final energies are single points by PySCF, in the def2-TZVPD basis with density fitting, in SMD's continuum of water at 25 °C, with SMD18's radii for Br and I and at least 2 Å for each metal. Elements past Kr have def2's scalar-relativistic core potentials, and there is no other relativity, no spin–orbit coupling and no counterpoise correction. The second continuum is C-PCM, with 1.2 times the van der Waals radii (1.32 Å for H, and at least 2.4 Å for metals) and no surface tensions. The values in a vacuum are on the same structures. There most ions with two or more negative charges don't bind their last electrons, which only the basis holds in. CCSD(T) is a composite estimate of its basis limit in a vacuum, with ωB97M-V's solvation energy added: Hartree–Fock in quadruple zeta, MP2's correlation extrapolated from triple and quadruple zeta (both by PySCF), and Psi4's DLPNO-CCSD(T) less its local MP2 in triple zeta, with its normal cut-offs, but for a tight one on pairs and looser ones on triples. The bases are jun-cc-pV(n+d)Z for H, B to F and Al to Cl, cc-pwCVnZ for the d block, and aug-cc-pwCVnZ less its highest diffuse shell for the heavier p block, with core potentials from Cu on. The d block's outer cores and the heavier p block's d shells are correlated, and other cores are frozen. On 14 small reactions of ours, the local approximation was 0.014 eV (0.6% of their mean size) from canonical CCSD(T) on average, and at most 0.04 eV (3%), and bound every complex a little too weakly.", "charges_and_bond_orders": "Charges, Wiberg's bond orders (both in intrinsic atomic orbitals) and frontier levels are ωB97M-V's in SMD. Atoms are numbered by their lines in that point's own structure, and angles are in degrees.", "free_energies": "A free energy adds to each method's energy the zero-point and thermal terms of a rigid rotor and harmonic oscillator, with Grimme's free-rotor entropy for soft modes, at 1 mol/L. Each state is the lowest arrangement that was found for it, with no symmetry number or entropy of conformers, so values are for one bond. Changes of conformer and of hydrogen bonds, the moves of protons away from an intermediate's centre or within the reactants' and products' complexes, and a metal's uptake of water are all taken to be fast.", "barriers_and_rates": "The barrier is the largest rise in free energy along the path, from the separate reactants, their complex, or any intermediate that is reached before that rise's top. B3LYP-D4, with estimated thermal terms, judges which minima off the path are so reached. But where such a minimum seemed deep enough to raise the barrier, and its way in lay within about 30 kJ/mol of that top, ωB97M-V at 25 °C settles it for all methods. Every method's barrier is along the path that is lowest by ωB97M-V, which needn't be its own lowest. Rates are Eyring's, with no tunnelling or recrossing. The continuum is that of pure water at 25 °C at every temperature, which is a rough stand-in for a hot or concentrated bath, and its own entropy is counted in the energy. Bringing molecules together costs a gas's entropy here, so a barrier from the separate reactants probably grows too fast with temperature, by roughly 15 kJ/mol in 100 K, and these rates give no reliable activation energy."}, "known_errors": "These calculations missed their check against measurements, in every method. On 31 measured rates of molecules in water, ωB97M-V's barriers are 13 kJ/mol (17%) off on average, which is over a hundredfold in rate. It orders 49 of 53 clearly different pairs of molecules' rates rightly, but its differences are about as far off as the measured ones are large. Against 19 etch rates of Si, Ge and their compounds, each taken as one site's barrier, it's 27 kJ/mol (30%) off, and orders only 16 of 21 clear pairs rightly, so it doesn't predict selectivities. Its 22 activation energies are 30 kJ/mol (51%) too low on average. No molecule tested an oxidation, fluoride's attack on Si, or any bond of Si or Ge but Si–O, and nothing tested HfO₂, ZrO₂, a low-k film or any III–V compound but AlN. For metals, ωB97M-V's barriers are 15 kJ/mol (29%) too low on average for eight exchanges on dissolved Al and Ga. Against nine etch rates of metals' oxides they are 44 (54%) too low, and order only 8 of 14 clear pairs rightly. Water's own path also runs in such a bath, so a barrier above water's doesn't mean that this etchant slows the step. In our own tests, three new searches in place of the one, with an earlier and less thorough way of following them up, moved 102 barriers by 4 kJ/mol (6%) on average, 13 of them by over 10, and by at most 26. Converging and vibrating the structures again in a triple-zeta basis on every atom moved 21 smaller cases' barriers by 1.2 kJ/mol (1.4%) on average, and by at most 4. The forces leave out the grid's response. Adding it, on a finer grid, moved 34 structures' free energies by 0.3 kJ/mol on average (0.4% of a typical barrier), and by at most 3.", "separate_reactants": {"about": "The zero of every level is the cluster alone at 1 mol/L, and the etchant together with its waters at 1 mol/L, each in the continuum. The cluster's form has OH(Y) and OH(Y)(Y) in place of the named form's O(Y)(Y) and OH₂(Y), since none was found that is clearly lower by ωB97M-V. Its metal has taken up no more water there, so the other levels include any that it then binds.", "cluster": {"centre": "Y6", "centre's_charge": 1.39, "centre's_neighbours": [{"atoms": "Y6–O5", "group": "OH(Y), which leaves", "length_ang": 2.193, "bond_order": 0.54, "charge": -0.82, "hydrogen_bonds_accepted": 0}, {"atoms": "Y6–O7", "group": "OH", "length_ang": 2.129, "bond_order": 0.68, "charge": -0.86, "hydrogen_bonds_accepted": 1, "angle_from_the_leaving_atom": 101}, {"atoms": "Y6–Cl8", "group": "Cl", "length_ang": 2.582, "bond_order": 0.76, "charge": -0.55, "hydrogen_bonds_accepted": 0, "angle_from_the_leaving_atom": 110}, {"atoms": "Y6–Cl9", "group": "Cl", "length_ang": 2.589, "bond_order": 0.76, "charge": -0.55, "hydrogen_bonds_accepted": 0, "angle_from_the_leaving_atom": 115}], "highest_filled_eV": -10.327, "lowest_empty_eV": 0.377}, "etchant_with_its_waters": {"molecules": "OH⁻ + 3 H₂O", "highest_filled_eV": -9.85}}, "mechanism": "hydrolysis, in which the metal's uptake of water isn't counted as a step of its own", "lowest_path_found": [{"point": "the reactants' complex", "molecules": "Y₂H₁₁O₈Cl₂⁻ + H₂O", "free_energy_at_25_C_kJ_per_mol": {"ωB97M-V": -117.5, "PBE0-D3(BJ)": -97.1, "r²SCAN-D4": -113.1, "LC-ωPBE-D3(BJ)": -106.3, "ωB97M-V in C-PCM": -194.8}, "energy_without_thermal_terms_by_ωB97M-V_kJ_per_mol": -197.0, "centre": "Y6", "centre's_charge": 1.18, "centre's_neighbours": [{"atoms": "Y6–O5", "group": "OH(Y), which leaves", "length_ang": 2.255, "bond_order": 0.46, "charge": -0.84, "hydrogen_bonds_accepted": 0}, {"atoms": "Y6–O7", "group": "OH", "length_ang": 2.187, "bond_order": 0.61, "charge": -0.9, "hydrogen_bonds_accepted": 1, "angle_from_the_leaving_atom": 91}, {"atoms": "Y6–Cl8", "group": "Cl", "length_ang": 2.682, "bond_order": 0.63, "charge": -0.61, "hydrogen_bonds_accepted": 0, "angle_from_the_leaving_atom": 165}, {"atoms": "Y6–Cl9", "group": "Cl", "length_ang": 2.662, "bond_order": 0.66, "charge": -0.6, "hydrogen_bonds_accepted": 0, "angle_from_the_leaving_atom": 92}, {"atoms": "Y6–O12", "group": "OH₂", "length_ang": 2.397, "bond_order": 0.3, "charge": -0.74, "hydrogen_bonds_accepted": 0, "angle_from_the_leaving_atom": 91}, {"atoms": "Y6–O13", "group": "OH₂", "length_ang": 2.392, "bond_order": 0.32, "charge": -0.75, "hydrogen_bonds_accepted": 0, "angle_from_the_leaving_atom": 80}]}, {"point": "saddle 1", "what": "Between the two ends of its descents, Y6–O5 breaks.", "unstable_mode_per_cm": "78i", "that_mode_mostly_changes": ["O5–Y6"], "free_energy_at_25_C_kJ_per_mol": {"ωB97M-V": -69.4, "PBE0-D3(BJ)": -46.1, "r²SCAN-D4": -66.3, "LC-ωPBE-D3(BJ)": -55.7, "ωB97M-V in C-PCM": -143.6}, "energy_without_thermal_terms_by_ωB97M-V_kJ_per_mol": -147.4, "centre": "Y6", "centre's_charge": 1.25, "centre's_neighbours": [{"atoms": "Y6–O5", "group": "OH(Y), which leaves", "length_ang": 3.202, "bond_order": 0.08, "charge": -0.85, "hydrogen_bonds_accepted": 1}, {"atoms": "Y6–O7", "group": "OH", "length_ang": 2.17, "bond_order": 0.63, "charge": -0.91, "hydrogen_bonds_accepted": 1, "angle_from_the_leaving_atom": 80}, {"atoms": "Y6–Cl8", "group": "Cl", "length_ang": 2.619, "bond_order": 0.74, "charge": -0.56, "hydrogen_bonds_accepted": 0, "angle_from_the_leaving_atom": 171}, {"atoms": "Y6–Cl9", "group": "Cl", "length_ang": 2.69, "bond_order": 0.62, "charge": -0.62, "hydrogen_bonds_accepted": 0, "angle_from_the_leaving_atom": 88}, {"atoms": "Y6–O10", "group": "OH", "length_ang": 2.226, "bond_order": 0.51, "charge": -0.88, "hydrogen_bonds_accepted": 2, "angle_from_the_leaving_atom": 84}, {"atoms": "Y6–O13", "group": "OH₂", "length_ang": 2.363, "bond_order": 0.32, "charge": -0.78, "hydrogen_bonds_accepted": 0, "angle_from_the_leaving_atom": 50}], "other_imaginary_modes_counted_as_real_per_cm": ["27i"]}, {"point": "the products' complex", "molecules": "YH₆O₄Cl₂⁻ + YH₇O₅", "free_energy_at_25_C_kJ_per_mol": {"ωB97M-V": -92.5, "PBE0-D3(BJ)": -71.4, "r²SCAN-D4": -88.9, "LC-ωPBE-D3(BJ)": -81.6, "ωB97M-V in C-PCM": -173.8}, "energy_without_thermal_terms_by_ωB97M-V_kJ_per_mol": -157.7, "centre": "Y6", "centre's_charge": 1.18, "centre's_neighbours": [{"atoms": "Y6–O5", "group": "OH₂(Y), which leaves", "length_ang": 4.01, "bond_order": 0, "charge": -0.76, "hydrogen_bonds_accepted": 0}, {"atoms": "Y6–O3", "group": "OH₂", "length_ang": 2.35, "bond_order": 0.35, "charge": -0.74, "hydrogen_bonds_accepted": 0}, {"atoms": "Y6–O7", "group": "OH", "length_ang": 2.194, "bond_order": 0.6, "charge": -0.88, "hydrogen_bonds_accepted": 1}, {"atoms": "Y6–Cl8", "group": "Cl", "length_ang": 2.7, "bond_order": 0.59, "charge": -0.63, "hydrogen_bonds_accepted": 0}, {"atoms": "Y6–Cl9", "group": "Cl", "length_ang": 2.672, "bond_order": 0.64, "charge": -0.61, "hydrogen_bonds_accepted": 0}, {"atoms": "Y6–O10", "group": "OH", "length_ang": 2.198, "bond_order": 0.56, "charge": -0.87, "hydrogen_bonds_accepted": 1}, {"atoms": "Y6–O12", "group": "OH₂", "length_ang": 2.449, "bond_order": 0.28, "charge": -0.7, "hydrogen_bonds_accepted": 0}]}], "barrier": {"at_25_C_kJ_per_mol": {"ωB97M-V": 48.1, "PBE0-D3(BJ)": 50.9, "r²SCAN-D4": 46.8, "LC-ωPBE-D3(BJ)": 50.6, "ωB97M-V in C-PCM": 51.2}, "range_over_the_methods_kJ_per_mol": 4.4, "that_range_as_percent_of_ωB97M-V's_barrier": 9, "by_ωB97M-V_it_runs": "from the reactants' complex to saddle 1", "its_parts_by_ωB97M-V_kJ_per_mol": {"energy_in_a_vacuum": 55.7, "the_continuum": -6.1, "zero_point_energy": -0.3, "thermal_enthalpy": -0.1, "minus_T_times_entropy": -1.0}, "the_same_rise_by_the_structures'_B3LYP-D4_kJ_per_mol": 51.6}, "rates": [{"celsius": 25, "barrier_by_ωB97M-V_kJ_per_mol": 48.1, "log10_of_the_rate_per_second_with_1_mol_per_L_of_etchant": {"ωB97M-V": 4.4, "PBE0-D3(BJ)": 3.9, "r²SCAN-D4": 4.6, "LC-ωPBE-D3(BJ)": 3.9, "ωB97M-V in C-PCM": 3.8}}, {"celsius": 80, "barrier_by_ωB97M-V_kJ_per_mol": 48.0, "log10_of_the_rate_per_second_with_1_mol_per_L_of_etchant": {"ωB97M-V": 5.8, "PBE0-D3(BJ)": 5.3, "r²SCAN-D4": 6.0, "LC-ωPBE-D3(BJ)": 5.4, "ωB97M-V in C-PCM": 5.3}}], "net_reaction": {"about": "That bond's reaction with the neutral reagent, between separate molecules in the continuum with no explicit water, each at 1 mol/L but for water, which is pure. The form of [OH][Y]([OH])(<-[OH2])[O][Y](<-[OH2])([Cl])[Cl] that is used has OH(Y) and OH(Y)(Y) in place of the named form's O(Y)(Y) and OH₂(Y), since none was found that is clearly lower by ωB97M-V. Against eight measured equilibria, ωB97M-V's net reactions are 28 kJ/mol (109%) too favourable for the four in which HF replaces a borate's OH, and 6 (47%) off on average for the rest.", "smiles": "O + [OH][Y]([OH])(<-[OH2])[O][Y](<-[OH2])([Cl])[Cl] >> [OH][Y](<-[OH2])([Cl])[Cl] + [OH][Y]([OH])([OH])<-[OH2]", "free_energy_at_25_C_kJ_per_mol": {"ωB97M-V": 39.2, "PBE0-D3(BJ)": 45.9, "r²SCAN-D4": 42.7, "LC-ωPBE-D3(BJ)": 43.3, "CCSD(T)": 40.5, "ωB97M-V in C-PCM": 45.8}, "energy_without_thermal_terms_by_ωB97M-V_kJ_per_mol": 74.4}, "starts_in_the_search": 11041, "series": ["MCl₂(H₂O)–OM(OH)₂(H₂O), in which what changes is the element M", "YCl₂(H₂O)–OY(OH)₂(H₂O) with each etchant"], "structures_ang": {"the separate cluster": ["O -1.137 -1.425 -0.744", "Y -0.395 0.688 -1.357", "O -1.935 2.121 -1.059", "O 0.537 0.737 -3.258", "O 1.119 0.921 0.282", "Y 1.143 -0.282 2.115", "O -0.315 -1.766 1.666", "Cl 0.419 1.149 4.139", "Cl 3.425 -1.382 2.652", "H -0.900 -2.186 -1.298", "H -2.452 2.626 -1.700", "H 1.802 1.600 0.169", "H 0.339 1.222 -4.070", "H -0.853 -1.652 0.215", "H -0.796 -2.371 2.247"], "the reactants' complex": ["O 1.292 -2.723 2.722", "Y 0.712 -1.533 1.022", "O -0.929 -2.778 0.164", "O 1.723 -1.308 -0.932", "O -0.749 0.169 1.217", "Y -1.706 1.149 -0.573", "O -0.518 2.959 -0.264", "Cl -2.857 1.676 -2.938", "Cl -3.821 1.933 0.843", "O 2.300 0.190 1.680", "O 2.006 2.372 0.164", "O 0.058 0.355 -1.987", "O -2.540 -1.076 -0.847", "H 2.059 -3.265 2.945", "H -1.389 -3.449 0.687", "H 2.190 1.027 1.140", "H 2.380 2.156 -0.703", "H -0.640 3.824 -0.677", "H 1.040 2.615 -0.020", "H 2.284 0.469 2.608", "H -0.524 0.806 1.912", "H 1.838 -2.076 -1.508", "H -0.234 0.006 -2.842", "H 0.741 -0.319 -1.622", "H -2.792 -1.369 -1.735", "H -1.924 -1.811 -0.455"], "saddle 1": ["O 2.038 0.021 0.496", "Y 0.520 1.557 -0.637", "O -1.042 2.554 -1.775", "O 2.143 1.394 -2.477", "O -0.738 1.107 1.159", "Y -1.325 -2.041 1.164", "O -2.256 -1.471 -0.711", "Cl -1.508 -4.639 1.435", "Cl -3.574 -1.547 2.556", "O 0.716 -2.201 0.291", "O 1.693 3.267 -0.002", "O -0.011 -0.537 -1.753", "O -0.338 -0.688 2.831", "H 2.209 0.241 1.424", "H -1.844 2.168 -2.150", "H 1.879 0.883 -3.258", "H 1.598 -0.896 0.499", "H 2.531 2.214 -2.821", "H -3.080 -0.966 -0.739", "H 1.243 -3.011 0.279", "H -0.847 -0.568 3.647", "H 2.603 3.537 -0.174", "H 0.460 -1.241 -1.241", "H -0.959 -0.769 -1.518", "H -1.640 1.450 1.219", "H -0.470 0.183 2.257"], "the products' complex": ["O 3.127 -0.142 -2.337", "Y 2.290 -0.963 -0.562", "O -1.704 -0.948 -0.619", "O 3.807 -2.422 -0.034", "O 2.014 1.192 0.355", "Y -1.959 0.901 0.808", "O -0.722 -0.122 2.303", "Cl -4.329 -0.307 1.269", "Cl -2.403 2.945 2.472", "O -0.334 1.874 -0.306", "O 1.315 -1.479 1.564", "O -3.341 2.003 -0.887", "O 0.497 -1.889 -1.457", "H 3.497 0.312 -3.099", "H -2.318 -1.689 -0.522", "H 4.546 -2.631 -0.621", "H -0.809 -1.338 -0.975", "H 0.492 -0.950 1.886", "H -0.632 0.180 3.217", "H -0.369 2.185 -1.220", "H 0.461 -1.991 -2.418", "H 1.140 -2.410 1.765", "H -4.306 2.032 -0.789", "H -3.082 2.883 -1.205", "H 1.062 1.521 0.091", "H 2.060 1.253 1.321"]}, "run_times": ["search by a learned potential (OrbMol-v2) plus a model of solvation (26 atoms): 682 s on 32 vCPUs (AMD EPYC).", "convergence of saddles, with the descents to their ends, by B3LYP-D4 in C-PCM water, in PySCF, 2 runs (26 atoms): 607 to 1,165 s each on 16 vCPUs (AMD EPYC).", "relaxation of the lowest candidates by B3LYP-D4 in C-PCM water, in PySCF, 5 runs (26 atoms): 326 to 845 s each on 16 vCPUs (AMD EPYC, Intel Xeon).", "search by a learned potential (OrbMol-v2) plus a model of solvation, 7 runs (11 to 26 atoms): 72 to 766 s each on 16 vCPUs (AMD EPYC, Intel Xeon).", "vibrations by B3LYP-D4 in C-PCM water, in PySCF, 3 runs (26 atoms): 846 to 890 s each on 32 vCPUs (AMD EPYC, Intel Xeon).", "def2-TZVPD single points in PySCF, in four functionals in SMD water, and in ωB97M-V also in C-PCM and a vacuum, 6 runs (26 atoms): 777 to 1,220 s each on 8 vCPUs (AMD EPYC, Intel Xeon).", "relaxation of the lowest candidates by B3LYP-D4 in C-PCM water, in PySCF, 2 runs (15 atoms): 602 to 642 s each on 8 vCPUs (AMD EPYC).", "vibrations by B3LYP-D4 in C-PCM water, in PySCF, 2 runs (15 atoms): 355 to 391 s each on 16 vCPUs (AMD EPYC, Intel Xeon).", "def2-TZVPD single points in PySCF, in four functionals in SMD water, and in ωB97M-V also in C-PCM and a vacuum, 6 runs (3 to 15 atoms): 18 to 503 s each on 4 vCPUs (AMD EPYC, Intel Xeon).", "relaxation of the lowest candidates by B3LYP-D4 in C-PCM water, in PySCF, 4 runs (3 to 11 atoms): 17 to 240 s each on 4 vCPUs (AMD EPYC, Intel Xeon).", "vibrations by B3LYP-D4 in C-PCM water, in PySCF, 4 runs (3 to 11 atoms): 7 to 194 s each on 4 vCPUs (AMD EPYC, Intel Xeon).", "search by a learned potential (OrbMol-v2) plus a model of solvation, 3 runs (3 to 10 atoms): 10 to 288 s each on 4 vCPUs (AMD EPYC)."]}